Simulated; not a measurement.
{"material": "AlN with Zn on 8.33% of the cation sites and Hf on 8.33% of the cation sites, as a (0001) film at -3% biaxial strain", "series": ["AlN with 4 X on cation sites and 4 Hf on cation sites, in a cell of 48 formula units, as a film at -3% strain: the element X changes", "AlN with 4 Zn on cation sites and 4 X on cation sites, in a cell of 48 formula units, as a film at -3% strain: the element X changes", "AlN with 4 Zn on cation sites and 4 Hf on cation sites, in a cell of 48 formula units, as a film: the strain changes", "AlN with n Zn on cation sites and n Hf on cation sites, in a cell of 48 formula units, as a film at -3% strain: the number n changes"], "method": "Plane-wave PAW DFT in our DFT code, with static nuclei, in a neutral periodic cell of 48 formula units, Al40Zn4Hf4N48. Structures were searched with the learned potential PET-MAD, which also proposed the steps, and relaxed on r²SCAN+rVV10's forces at the k-point (¼, ¼, ¼). Values in r²SCAN, PBEsol and LDA are each relaxed again in that functional, on its own lattice, and HSE06's are single points on the r²SCAN+rVV10 structures. Energies, gaps and charges are taken on four k-points that include Γ, after a search for lower electronic states, which also tries spin in the main method, and in the others if the gap is narrow. A gap is between the last filled and the first empty level there, a defect's included. The smooth cutoff is centred at 570 eV, or 510 eV in HSE06. The film is a bulk cell with no surfaces, whose plane is held at this strain from the same composition's stress-free wurtzite phase (positive is tensile). Its height is free. The cations are in one fixed quasi-random arrangement. Coordinations are Hoppe's effective ones, with their weighted bond lengths. The dopants' and vacancies' sites aren't searched again in the reversed state, so it can differ in energy. Uniform reversal is a climbing elastic band on which the columns of atoms along c are held in step. The atoms are otherwise free. A barrier is its top over the starting state. That top wasn't tested for a second unstable direction, so a lower way may lie beside it. The polarisation is half the charge that a reversal moves along c, by Berry phases. Those phases, and the images' and the reversed state's energies, are at (¼, ¼, ¼). The steepest slope is the field along c at which the band's own path would run downhill throughout. Nothing is relaxed in a field, so it only estimates the intrinsic coercive field. Real films switch by nuclei and moving walls, at lower fields. The free path holds no atoms, and its barrier depends on the cell's size. It was searched with PET-MAD, on which its way between the saddles rests. The other methods have only the saddle that is highest in the main one.", "known_errors": ["The checks against measurements give mean differences, for r²SCAN+rVV10 unless another method is named. Our marks were set beforehand. A value's is in brackets, and changes between compositions or stresses have to be within 50% of their size, with 80% going the right way.", "The polarisation, against the remanent one of AlScN, AlBN, AlYN, AlGdN, GaScN and ZnMgO films: 7% off on 15 values (mark 10%); the changes are 37% off; 6 of 6 go the right way. This met our marks.", "The steepest slope of a uniform reversal's energy against its polarisation, in stress-free cells, against alloy films' coercive fields: 4.0 times as large on 9 values (mark 50%). This missed our marks. In clamped AlScN it's 6 times. Films switch by nuclei and moving walls.", "That slope's relative changes, against those of coercive fields: the changes are 39% off; 12 of 14 go the right way. This met our marks.", "Barriers have no measured values. Other dopants weren't checked, nor the effects of vacancies.", "VASP's r²SCAN+rVV10 differs by 1% on 6 barriers (of 228 meV per formula unit on average).", "In undoped crystals, on 24 barriers (of 409 meV per formula unit on average), the differences from the RPA are 3% for r²SCAN+rVV10, 4% for r²SCAN, 8% for PBEsol, 4% for LDA and 2% for HSE06.", "The free path is searched twice, the second time harder, and the lower sound one is kept. ", "Our DFT code warns that the Berry phases' mesh is coarse, but 2×2×4 k-points changed 7 polarisations by 0.2% at most.", "Another quasi-random arrangement of the dopants changed 12 uniform barriers by 4% on average, and 19 meV per formula unit at most."], "starting_state": {"r²SCAN+rVV10": {"a_A": 3.067, "c_A": 5.11, "c_over_a": 1.666, "mean_u": 0.3752, "least_and_most_buckling_of_a_column_A": [0.44, 0.7], "volume_per_cation_site_A3": 20.81, "by_element": {"Al": {"coordination": 4.0, "bond_A": 1.867, "bader_charge_e": 2.5}, "Zn": {"coordination": 4.0, "bond_A": 2.002, "bader_charge_e": 1.09}, "Hf": {"coordination": 4.0, "bond_A": 2.012, "bader_charge_e": 2.3}, "N": {"coordination": 3.9, "bond_A": 1.884, "bader_charge_e": -2.37}}, "mean_stress_in_the_plane_GPa": -14.1}, "gap_eV": {"r²SCAN+rVV10": 2.84, "HSE06": 3.67}}, "uniform_reversal": {"by the layered hexagonal structure": {"motion": "Each buckled layer flattens, and buckles the other way.", "barrier_meV_per_formula_unit": {"r²SCAN+rVV10": 591.0, "r²SCAN": 587.9, "PBEsol": 553.2, "LDA": 572.2, "HSE06": 587.0}, "polarisation_uC_per_cm2": {"r²SCAN+rVV10": 142.1, "r²SCAN": 141.6, "PBEsol": 141.4, "LDA": 143.9}, "steepest_slope_as_a_field_there_and_back_MV_per_cm": {"r²SCAN+rVV10": [47.5, 46.8], "r²SCAN": [47.9, 46.8], "PBEsol": [44.2, 43.5], "LDA": [45.9, 45.3]}, "reversed_state's_energy_meV_per_formula_unit": {"r²SCAN+rVV10": 5.5, "r²SCAN": 5.4, "PBEsol": 5.0, "LDA": 5.1}, "r²SCAN+rVV10": {"anions'_mean_travel_against_the_cations_A": 1.275, "effective_charge_of_an_anion_over_that_travel_e": -2.9, "images": {"charge_switched_uC_per_cm2": [0.0, 6.8, 22.5, 47.0, 76.3, 108.0, 141.5, 175.5, 207.6, 237.2, 261.9, 277.3, 284.1], "energy_meV_per_formula_unit": [0.0, 22.0, 100.5, 245.9, 415.3, 543.6, 591.1, 542.4, 412.9, 243.6, 100.4, 25.6, 5.5], "largest_force_left_eV_per_A": 0.03}}, "top": {"r²SCAN+rVV10": {"a_A": 3.067, "c_A": 4.764, "c_over_a": 1.553, "mean_u": 0.4994, "least_and_most_buckling_of_a_column_A": [-0.01, 0.01], "volume_per_cation_site_A3": 19.4, "by_element": {"Al": {"coordination": 3.2, "bond_A": 1.77, "bader_charge_e": 2.52}, "Zn": {"coordination": 3.1, "bond_A": 1.864, "bader_charge_e": 1.09}, "Hf": {"coordination": 3.7, "bond_A": 1.961, "bader_charge_e": 2.32}, "N": {"coordination": 3.2, "bond_A": 1.788, "bader_charge_e": -2.38}}, "mean_stress_in_the_plane_GPa": -49.0}, "gap_eV": {"r²SCAN+rVV10": 2.66, "HSE06": 3.4}}}}, "lowest_free_path_found": {"search": "PET-MAD relaxed 10 paths, towards 1 reversed state. The one that was kept, by its r²SCAN+rVV10 top, began as the route by the layered hexagonal structure, taken by single columns. It has 20 high summits in PET-MAD, of which r²SCAN+rVV10 refined 1.", "barrier_meV_per_formula_unit": {"r²SCAN+rVV10": 97.2, "r²SCAN": 92.0, "PBEsol": 95.3, "LDA": 100.2, "HSE06": 91.6}, "r²SCAN+rVV10": {"barrier_eV_per_cell": 4.67, "barrier_over_the_lowest_uniform_one": 0.16, "columns_at_the_top": {"under a fifth of the way": 7, "on their way": 1, "over four fifths of the way": 16}}, "top": {"r²SCAN+rVV10": {"a_A": 3.067, "c_A": 5.234, "c_over_a": 1.707, "mean_u": 0.5443, "least_and_most_buckling_of_a_column_A": [-0.74, 0.76], "volume_per_cation_site_A3": 21.31, "by_element": {"Al": {"coordination": 3.9, "bond_A": 1.861, "bader_charge_e": 2.5}, "Zn": {"coordination": 3.6, "bond_A": 1.977, "bader_charge_e": 1.09}, "Hf": {"coordination": 4.0, "bond_A": 2.01, "bader_charge_e": 2.31}, "N": {"coordination": 3.8, "bond_A": 1.878, "bader_charge_e": -2.37}}, "mean_stress_in_the_plane_GPa": -14.3}, "gap_eV": {"r²SCAN+rVV10": 2.75, "HSE06": 3.56}}}, "changes": {"from": "AlN with Zn on 8.33% of the cation sites and Hf on 8.33% of the cation sites, as a (0001) film at 0% biaxial strain", "the barrier to uniform reversal by the layered hexagonal structure, in meV per formula unit": {"r²SCAN+rVV10": 232.4, "r²SCAN": 224.8, "PBEsol": 229.9, "LDA": 241.4, "HSE06": 228.4, "methods_agree_on_the_sign": "yes"}, "the barrier on the lowest free path found, in meV per formula unit": {"r²SCAN+rVV10": 14.1, "r²SCAN": 12.0, "PBEsol": 14.5, "LDA": 16.3, "HSE06": 11.5, "methods_agree_on_the_sign": "yes"}, "the polarisation that reverses by the layered hexagonal structure, in μC/cm²": {"r²SCAN+rVV10": 16.4, "r²SCAN": 16.1, "PBEsol": 16.9, "LDA": 17.4, "methods_agree_on_the_sign": "yes"}}, "r²SCAN+rVV10_structure_at_the_top_by_the_layered_hexagonal_structure": {"cell_A": [[9.2, 0.0, 0.0], [0.0, 10.623, 0.0], [0.0, 0.0, 9.527]], "fractional_positions": {"Al": "0.0072 0.9996 0.9704; 0.1694 0.2434 0.9633; 0.0009 0.1625 0.2109; 0.1704 0.4106 0.1922; 0.9895 0.9991 0.4685; 0.1575 0.2475 0.4745; 0.9992 0.1635 0.7269; 0.1643 0.4105 0.7404; 0.0022 0.5011 0.9561; 0.1723 0.7579 0.9397; 0.0054 0.6749 0.1920; 0.1663 0.9256 0.2486; 0.9991 0.5041 0.4821; 0.1612 0.7511 0.4959; 0.9991 0.6681 0.7392; 0.1655 0.9252 0.6940; 0.3309 0.0011 0.9716; 0.4952 0.2472 0.9472; 0.3314 0.1711 0.2397; 0.4994 0.4004 0.2039; 0.5105 0.2453 0.4895; 0.3303 0.1640 0.7010; 0.3382 0.4978 0.9529; 0.4963 0.7508 0.9389; 0.4954 0.9334 0.2386; 0.4999 0.7534 0.4976; 0.4989 0.9252 0.7042; 0.8352 0.2516 0.9555; 0.6625 0.1586 0.1898; 0.6731 0.0001 0.4718; 0.8311 0.2457 0.4830; 0.6691 0.1595 0.7436; 0.8388 0.4147 0.7192; 0.6668 0.4992 0.9447; 0.8319 0.7501 0.9568; 0.8336 0.9234 0.1911; 0.6710 0.4989 0.4949; 0.8367 0.7516 0.4808; 0.6703 0.6706 0.7185; 0.8325 0.9202 0.7457", "Zn": "0.3335 0.0055 0.4682; 0.5055 0.4110 0.7296; 0.3310 0.6676 0.7190; 0.6573 0.9951 0.9688", "Hf": "0.3250 0.6665 0.2130; 0.3358 0.4924 0.4883; 0.8408 0.4135 0.2251; 0.6643 0.6733 0.2229", "N": "0.9996 0.0007 0.2183; 0.1613 0.2490 0.2179; 0.9952 0.1642 0.4736; 0.1497 0.4106 0.4685; 0.9972 0.9999 0.7202; 0.1638 0.2476 0.7191; 0.9997 0.1668 0.9637; 0.1695 0.4137 0.9634; 0.0209 0.5120 0.2044; 0.1545 0.7651 0.2222; 0.9978 0.6657 0.4743; 0.1568 0.9168 0.4732; 0.0015 0.5001 0.7332; 0.1588 0.7573 0.7130; 0.0052 0.6690 0.9561; 0.1675 0.9171 0.9690; 0.3277 0.0077 0.2120; 0.5013 0.2389 0.2157; 0.3326 0.1829 0.4735; 0.5201 0.4082 0.4545; 0.3305 0.0009 0.7276; 0.5016 0.2381 0.7205; 0.3332 0.1669 0.9668; 0.5026 0.4149 0.9775; 0.3359 0.4811 0.2264; 0.4928 0.7714 0.2222; 0.3319 0.6767 0.4535; 0.5061 0.9165 0.4781; 0.3274 0.4935 0.7127; 0.5066 0.7539 0.7136; 0.3314 0.6633 0.9796; 0.4878 0.9101 0.9639; 0.6696 0.9986 0.2350; 0.8313 0.2347 0.2088; 0.6714 0.1647 0.4717; 0.8368 0.4154 0.4666; 0.6710 0.9984 0.7047; 0.8335 0.2510 0.7294; 0.6674 0.1725 0.9610; 0.8348 0.4193 0.9772; 0.6551 0.4927 0.2178; 0.8457 0.7581 0.2025; 0.6676 0.6658 0.4671; 0.8326 0.9111 0.4678; 0.6784 0.5050 0.7213; 0.8334 0.7519 0.7348; 0.6623 0.6656 0.9734; 0.8404 0.9163 0.9683"}}, "run_times": ["one route's r²SCAN+rVV10 relaxations and elastic bands in our DFT code, with starts and steps from PET-MAD (96 atoms): 862 s on 8 vCPUs (AMD EPYC 9755).", "a search for paths with PET-MAD, and its r²SCAN+rVV10 saddles in our DFT code, 2 runs (96 atoms): 3,117 to 7,827 s each on 16 vCPUs (AMD EPYC 9755, Intel Xeon Platinum 8259CL).", "r²SCAN+rVV10 single points in our DFT code, with a search for lower electronic states and Bader charges (96 atoms): 421 s on 8 vCPUs (AMD EPYC 9755).", "the phases, bands and saddle relaxed again in r²SCAN, in our DFT code, with steps from PET-MAD (96 atoms): 840 s on 8 vCPUs (AMD EPYC 9755).", "r²SCAN single points in our DFT code, with a search for lower electronic states (96 atoms): 165 s on 8 vCPUs (AMD EPYC 9755).", "the phases, bands and saddle relaxed again in PBEsol, in our DFT code, with steps from PET-MAD (96 atoms): 453 s on 8 vCPUs (AMD EPYC 9755).", "PBEsol single points in our DFT code, with a search for lower electronic states (96 atoms): 46 s on 8 vCPUs (AMD EPYC 9755).", "the phases, bands and saddle relaxed again in LDA, in our DFT code, with steps from PET-MAD (96 atoms): 503 s on 8 vCPUs (AMD EPYC 9755).", "LDA single points in our DFT code, with a search for lower electronic states (96 atoms): 42 s on 8 vCPUs (AMD EPYC 9755).", "HSE06 single points in our DFT code, with a search for lower electronic states (96 atoms): 26 s on one H100.", "r²SCAN+rVV10 single points in our DFT code, with a search for lower electronic states and Berry phases (96 atoms): 596 s on 8 vCPUs (AMD EPYC 9755).", "r²SCAN single points in our DFT code, with a search for lower electronic states and Berry phases (96 atoms): 444 s on 8 vCPUs (AMD EPYC 9755).", "PBEsol single points in our DFT code, with a search for lower electronic states and Berry phases (96 atoms): 95 s on 8 vCPUs (AMD EPYC 9755).", "LDA single points in our DFT code, with a search for lower electronic states and Berry phases (96 atoms): 73 s on 8 vCPUs (AMD EPYC 9755)."]}